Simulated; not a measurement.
{"subject": "Ge with Si on 0.781% of the Ge sites (3.4×10²⁰ cm⁻³)", "series": ["Dopants on 0.781% of the Ge sites of Ge (3.4×10²⁰ cm⁻³)", "Si in Ge"], "host": {"name": "Ge", "space_group": "Fd-3m", "conventional_vectors_ang": {"a": [5.676, 0.0, 0.0], "b": [0.0, 5.676, 0.0], "c": [0.0, 0.0, 5.676]}, "about": "Its lattice was relaxed beforehand in our DFT code, with r²SCAN. Its conduction edge is taken at L, whose valleys hold nearly all of its electrons, though at this lattice most of these methods put the valley at Γ a little lower.", "conduction_edge_at": "L", "valence_edge_at": "Γ"}, "cell": {"about": "One neutral dopant in a periodic cell with the undoped lattice, so the dopants form an ordered array, all of them substitutional, with no pairs, clusters or compensating defects. It doesn't show whether so much can be dissolved, or how much of it would be active in a real sample. In particular, one neutral dopant can't form a negative DX centre by taking another's electron.", "formula": "Ge127Si", "nearest_dopants_apart_ang": 16.1, "vectors_ang": [[0.0, 11.353, 11.353], [11.353, 0.0, 11.353], [11.353, 11.353, 0.0]]}, "structure": {"method": "r²SCAN in VASP 6.6.1 (our patched build), on a k-mesh of 3×3×3, through Γ, with our own optimiser. PBEsol first relaxed 6 starts with no symmetry in a cell of 64 atoms: the dopant on its site, with its neighbours moved out or in, with a bond broken in either of two ways, and shaken. r²SCAN then relaxed the lowest few there, each with the symmetry that it nearly had, and the best once more with no symmetry and a bond stretched. The lowest, and up to three others that might be lower at this concentration, were then relaxed in this cell. A form with less symmetry is taken only if it's lower by about 0.03 eV. In r²SCAN, a dopant whose valence differs from the replaced atom's began with a moment, and unless one is given lost it, or was lower without it. A hybrid's own relaxation, which wasn't run, might trap a carrier that this leaves free.", "site": "Ge site, beside 4 Ge", "point_group": "-43m", "keeps_the_site's_symmetry": true, "dopant's_move_ang": 0.0, "bonds_ang": ["Ge 2.419", "Ge 2.419", "Ge 2.419", "Ge 2.419"], "the_replaced_atom's_bonds_ang": ["Ge 2.458", "Ge 2.458", "Ge 2.458", "Ge 2.458"], "atoms_near_the_dopant_ang": ["Si 0.000 0.000 0.000", "Ge -1.396 1.396 1.396", "Ge 1.396 -1.396 1.396", "Ge -1.396 -1.396 -1.396", "Ge 1.396 1.396 -1.396", "Ge 2.832 2.832 0.000", "Ge -2.832 -2.832 0.000", "Ge 2.832 0.000 2.832", "Ge 0.000 -2.832 2.832", "Ge -2.832 0.000 -2.832", "Ge 0.000 2.832 -2.832", "Ge 0.000 2.832 2.832", "Ge -2.832 0.000 2.832", "Ge -2.832 2.832 0.000", "Ge 0.000 -2.832 -2.832", "Ge 2.832 0.000 -2.832", "Ge 2.832 -2.832 0.000"]}, "lattice_strain": {"method": "r²SCAN in VASP 6.6.1 (our patched build): the doped cell's stress, less the undoped cell's and corrected for the plane waves' cutoff and the forces left on its atoms, over the host's stiffness. This is the strain that would free the cell, to first order, averaged over the dopant's orientations. It includes the free carriers' own effect. The bands below are at the undoped lattice, and the gap's further change is the undoped host's under this strain, in r²SCAN.", "known_error": "Against measured lattices, for 17 dopants in Si, Ge, diamond, GaAs, GaSb and two oxides, the median error in the strain over the dopants' density was 0.25 Å³, or 9%, with every sign right, which passed our check. In those oxides, Nb's in SrTiO₃ was 1% too large, and Sn's in In₂O₃ 37% too small. It has no layered host.", "mean_linear_strain_percent": -0.037, "linear_strain_over_the_dopants'_density_ang3": -1.07, "gap's_further_change_eV": 0.004}, "bands": {"method": "Each method is a self-consistent run in VASP 6.6.1 (our patched build) on the structure above, with a Gaussian smearing of 0.08 eV and no spin–orbit coupling. Our own script unfolds its orbitals by projecting them on the host's Bloch states. A doped cell's band edge is where most of the weight of the host's edge state has gone, so the dopant's own states may lie in the gap beyond it. Where the dopant splits degenerate states, an edge or valley is the mean of those that fold onto one k-point of the cell. Changes are from the same cell with no dopant, and an edge's own shift is against the mean potential at the cores of the host's atoms beyond the dopant's neighbours. A share on an atom is that of the weight within all the atoms' spheres. Carriers count as free where over half of their orbital (or 35%, if that gives a whole number of them) lies on the host's few states nearest the edge, or nearly all on its nearest dozen, and the edge itself holds some. Two filled orbitals that share one such state evenly count as one. The plane waves reach 330 eV, with the PAW files Ge_GW and Si_GW. The array folds host states near the conduction edge onto each other, and the dopant's self-consistent potential mixes them. The scattering potential is the root-mean-square matrix element between those that first become nearly level, about 0.02 eV from the edge and 0.96 Å⁻¹ apart, times the cell's volume. Where a second band is nearly level at the same wavevector, the mean includes the element with it too, which may be zero by symmetry. In the Born approximation the rate of scattering between them goes as its square. It isn't a mobility, and says nothing of scattering between other states. It's left out where the dopant mixes them strongly with further levels.", "known_error": "It missed our check on the differences between one host's dopants. In our tests on F in ZnO and Al in Si, a cutoff of 620 eV with finer grids moved the meta-GGAs' change of gap, Fermi level and mass by at most 1%. For Al in 54 atoms of Si, a finer k-mesh moved HSE06's by 3%, 1% and under 1%. The array's shape matters. For 147 dopants in two shapes of cell, scaled to one concentration, r²SCAN's change of gap differed by a median of 0.012 eV (28% of it), and for one in ten by over 0.04 eV, or more than its own size.", "HSE06, a screened hybrid": {"k_mesh": "2×2×2, through Γ", "spin": "It was run without spin.", "outcome": "It gives no free carriers.", "undoped_gap_eV": 0.736, "gap_change_eV": 0.006, "conduction_edge": {"shift_eV": 0.001, "weight_kept_percent": 100, "on_the_dopant_percent": 0.7}, "valence_edge": {"shift_eV": -0.005, "weight_kept_percent": 100, "on_the_dopant_percent": 0.5}, "gap_between_the_cell's_filled_and_empty_bands_at_the_k_points_run_eV": 0.709, "next_valleys": [{"band": "conduction", "at": "Γ", "from_the_edge_when_undoped_eV": -0.041, "change_eV": 0.009}, {"band": "conduction", "at": "0.81 of the way from Γ to X", "from_the_edge_when_undoped_eV": 0.322, "change_eV": -0.006}], "conduction_band_at_the_level_that_one_electron_for_each_dopant_would_reach": {"slope_over_the_undoped_band's": 1.0, "at_each_pair_of_k_points": [1.0, 1.0], "with_only_the_seven_nearest_put_down_to_the_array": 1.0, "with_the_array's_own_slowing": 1.0, "weight_kept_percent": 100, "on_the_dopant_percent": 0.6, "mostly_in_its_shell": "s", "on_the_replaced_atom_when_undoped_percent": 0.8}, "scattering_potential_for_electrons_eV_ang3": 14.0, "notes": ["In this method the undoped conduction band has another state 0.03 eV further into the gap than the edge that is followed, and so a narrower gap than is given."]}, "r²SCAN, a meta-GGA": {"k_mesh": "5×5×5, through Γ", "spin": "It was run without spin.", "outcome": "It gives no free carriers.", "undoped_gap_eV": 0.448, "gap_change_eV": 0.006, "conduction_edge": {"shift_eV": 0.001, "weight_kept_percent": 100, "on_the_dopant_percent": 0.7}, "valence_edge": {"shift_eV": -0.005, "weight_kept_percent": 100, "on_the_dopant_percent": 0.5}, "gap_between_the_cell's_filled_and_empty_bands_at_the_k_points_run_eV": 0.401, "next_valleys": [{"band": "conduction", "at": "Γ", "from_the_edge_when_undoped_eV": -0.062, "change_eV": 0.01}, {"band": "conduction", "at": "0.81 of the way from Γ to X", "from_the_edge_when_undoped_eV": 0.346, "change_eV": -0.006}], "conduction_band_at_the_level_that_one_electron_for_each_dopant_would_reach": {"slope_over_the_undoped_band's": 1.0, "at_each_pair_of_k_points": [1.0, 1.0], "with_only_the_seven_nearest_put_down_to_the_array": 1.0, "with_the_array's_own_slowing": 1.0, "weight_kept_percent": 100, "on_the_dopant_percent": 0.6, "mostly_in_its_shell": "s", "on_the_replaced_atom_when_undoped_percent": 0.8}, "scattering_potential_for_electrons_eV_ang3": 15.0, "notes": ["The cell's own gap is narrower than that between these edges, since other states lie between them.", "In this method the undoped conduction band has another state 0.06 eV further into the gap than the edge that is followed, and so a narrower gap than is given."]}, "TASK, a meta-GGA made for band gaps": {"k_mesh": "5×5×5, through Γ", "spin": "It was run without spin.", "outcome": "It gives no free carriers.", "undoped_gap_eV": 0.785, "gap_change_eV": 0.006, "conduction_edge": {"shift_eV": 0.001, "weight_kept_percent": 100, "on_the_dopant_percent": 0.6}, "valence_edge": {"shift_eV": -0.005, "weight_kept_percent": 100, "on_the_dopant_percent": 0.5}, "gap_between_the_cell's_filled_and_empty_bands_at_the_k_points_run_eV": 0.726, "next_valleys": [{"band": "conduction", "at": "Γ", "from_the_edge_when_undoped_eV": -0.077, "change_eV": 0.013}, {"band": "conduction", "at": "0.81 of the way from Γ to X", "from_the_edge_when_undoped_eV": 0.439, "change_eV": -0.008}], "conduction_band_at_the_level_that_one_electron_for_each_dopant_would_reach": {"slope_over_the_undoped_band's": 1.0, "at_each_pair_of_k_points": [1.0, 1.0], "with_only_the_seven_nearest_put_down_to_the_array": 1.0, "with_the_array's_own_slowing": 0.99, "weight_kept_percent": 100, "on_the_dopant_percent": 0.6, "mostly_in_its_shell": "s", "on_the_replaced_atom_when_undoped_percent": 0.8}, "scattering_potential_for_electrons_eV_ang3": 20.0, "notes": ["The cell's own gap is narrower than that between these edges, since other states lie between them.", "In this method the undoped conduction band has another state 0.08 eV further into the gap than the edge that is followed, and so a narrower gap than is given."]}, "LAK, a meta-GGA made for gaps and bonding": {"k_mesh": "5×5×5, through Γ", "spin": "It was run without spin.", "outcome": "It gives no free carriers.", "undoped_gap_eV": 0.754, "gap_change_eV": 0.006, "conduction_edge": {"shift_eV": 0.001, "weight_kept_percent": 100, "on_the_dopant_percent": 0.4}, "valence_edge": {"shift_eV": -0.005, "weight_kept_percent": 100, "on_the_dopant_percent": 0.5}, "gap_between_the_cell's_filled_and_empty_bands_at_the_k_points_run_eV": 0.755, "next_valleys": [{"band": "conduction", "at": "Γ", "from_the_edge_when_undoped_eV": 0.032, "change_eV": 0.009}, {"band": "conduction", "at": "0.81 of the way from Γ to X", "from_the_edge_when_undoped_eV": 0.3, "change_eV": -0.006}], "conduction_band_at_the_level_that_one_electron_for_each_dopant_would_reach": {"slope_over_the_undoped_band's": 1.0, "at_each_pair_of_k_points": [1.0, 1.0], "with_only_the_seven_nearest_put_down_to_the_array": 1.0, "with_the_array's_own_slowing": 1.0, "weight_kept_percent": 100, "on_the_dopant_percent": 0.6, "mostly_in_its_shell": "s", "on_the_replaced_atom_when_undoped_percent": 0.8}, "scattering_potential_for_electrons_eV_ang3": 14.0}, "agreement": "The methods agree on the number of free carriers. At the undoped lattice the gap changes by no more than 0.01 eV in HSE06, r²SCAN, TASK and LAK."}, "run_times": ["PBEsol relaxation of a doped cell in VASP, 6 runs (64 atoms): 216 to 466 s each on 8 vCPUs (AMD EPYC).", "r²SCAN relaxation of a doped cell in VASP (64 atoms): 230 s on 16 vCPUs (AMD EPYC).", "r²SCAN relaxation of a doped cell in VASP, 2 runs (64 to 128 atoms): 651 to 662 s each on 32 vCPUs (AMD EPYC).", "r²SCAN stress of the doped cell in VASP (128 atoms): 1,430 s on 32 vCPUs (AMD EPYC).", "r²SCAN stress of the undoped cell in VASP (128 atoms): 1,614 s on 32 vCPUs (Intel Xeon).", "r²SCAN bands of the doped cell in VASP (128 atoms): 3,196 s on 32 vCPUs (AMD EPYC).", "r²SCAN bands of the undoped cell in VASP (128 atoms): 1,692 s on 32 vCPUs (AMD EPYC).", "TASK bands of the doped cell in VASP (128 atoms): 2,039 s on 32 vCPUs (AMD EPYC).", "TASK bands of the undoped cell in VASP (128 atoms): 1,490 s on 32 vCPUs (AMD EPYC).", "LAK bands of the doped cell in VASP (128 atoms): 1,064 s on 32 vCPUs (Intel Xeon).", "LAK bands of the undoped cell in VASP (128 atoms): 1,293 s on 32 vCPUs (AMD EPYC).", "HSE06 bands of the doped cell in VASP (128 atoms): 12,806 s on 32 vCPUs (AMD EPYC).", "HSE06 bands of the undoped cell in VASP (128 atoms): 10,877 s on 32 vCPUs (AMD EPYC)."]}